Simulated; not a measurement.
{"formula": "LaOs2Si2", "space_group": "I4/mmm", "property": "surface energy and work function", "of": {"face": "(1 0 1)", "termination": "Si, with Os at 0.43 Å beneath it as cut"}, "method": {"name": "r²SCAN on a slab", "program": "dft", "known_error": "In our r²SCAN tests, work functions were 0.2 eV too low on average and up to 0.7 (37 faces of 16 crystals), and five elements' mean surface energies within 21% of measurement; compounds' are untested."}, "notes": ["The surface stress is rough: in our test on one face of a metal, it went from 0.8 to 1.9 N/m with the mesh and the thickness.", "The cut breaks 17.4 La–Si (3.30 Å), 8.7 La–Os (3.28 Å), 8.7 Os–Os (2.99 Å) and 8.7 Os–Si (2.39 Å) bonds per nm², for the two new faces together.", "The slab is bare and stoichiometric. A learned potential (PET-OMat) chose its cut and starting positions, from which r²SCAN relaxed it. A reconstruction may have been missed, and no other thickness was tried.", "The values leave out spin–orbit coupling."], "structure": {"cell": {"a": 4.234, "c": 10.019}, "sites": [["La", "2a", 0, 0, 0], ["Os", "4d", 0, 0.5, 0.25], ["Si", "4e", 0, 0, 0.3612]], "relaxed_in": "r²SCAN", "starting_structure": "a calculated one from the Materials Project", "slab": {"atoms": 20, "thickness_A": 15.6, "surface_cell": {"a": 4.23, "b": 5.84, "gamma": 111.3}}}, "values": {"surface_energy_J_per_m2": 2.25, "work_function_eV": 4.74, "tensile_surface_stress_averaged_over_directions_N_per_m": 0.4, "outer_atoms_move_out_from_slab_middle_A": {"Si": 0.06}}, "ground_state": {"method": "r²SCAN", "program": "dft", "energy_above_hull_meV_per_atom": 0, "magnetic_order": "none"}, "notes_on_the_results": {"notes": ["Another cut of this face gives 2.35 J/m²."]}, "run_times": {"this_property": ["The learned potential PET-OMat, first guess at the structure, which DFT may not use (5 atoms): 11 s on 4 vCPUs (Intel Xeon).", "The learned potential PET-OMat, screening and relaxations of candidate slabs, 3 runs (at most 112 atoms): from 36 s (1 face) to 2.3 min (12 faces) on 16 vCPUs (AMD EPYC), summing to 3.5 min.", "r²SCAN relaxation in a fixed cell, 5 runs (cell with vacuum): from 11 s (15 atoms, 81 k-points, 5 steps) to 66 s (40 atoms, 35 k-points, 5 steps) on 16 vCPUs (AMD EPYC), summing to 3.1 min.", "r²SCAN single point, 4 runs: from 16 s (5 atoms, 13×13×13 k-mesh) to 65 s (5 atoms, 2,275 k-points) on 4 vCPUs (AMD EPYC), summing to 2.8 min.", "r²SCAN single point, 6 runs: from 19 s (10 atoms, 1,300 k-points) to 62 s (30 atoms, 91 k-points, cell with vacuum) on 16 vCPUs (AMD EPYC), summing to 4.0 min.", "Together these used 3.0 vCPU-hours.", "These runs were for 5 cuts of its faces together."]}}